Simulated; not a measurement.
{"formula": "La2Pd4Sn3Sb", "space_group": "P-4m2", "property": "Mössbauer parameters", "of": {"nucleus": "119Sn"}, "method": {"name": "r²SCAN", "program": "dft", "known_error": "In our tests its isomer shifts missed 27 measured ones by 0.12 mm/s on average, and its splittings were typically a quarter off, and too large for tin(II)."}, "notes": ["The parameters are for atoms at rest. Velocities are for the γ ray of 23.87 keV. The splitting has the sign of eQVzz, for the excited level's tabulated quadrupole moment Q of −132 mb (Stone, IAEA, INDC(NDS)-0833, 2021). A site's number counts its element's sites in the structure's order.", "The isomer shift is against CaSnO₃ or SnO₂, from the density at the nucleus by a straight line that is fitted to the measured shifts of 27 sites. How well it ranks similar crystals hasn't been tested.", "Spin–orbit coupling is left out, which can move the gradients at and beside Sn and Sb. In our tests it moved some heavy elements' by next to nothing, and Bi's in Bi₂Se₃ by over half.", "Where the asymmetry is near 1, the signs and Vzz's axis say little."], "values": {"sites": {"Sn1": {"isomer_shift_mm_per_s": 2.0, "quadrupole_splitting_mm_per_s": 1.47, "Vzz_1e21_V_per_m2": -17.8, "asymmetry": 0, "Vzz_axis": "along c"}, "Sn2": {"isomer_shift_mm_per_s": 1.7, "quadrupole_splitting_mm_per_s": 0.09, "Vzz_1e21_V_per_m2": 0.92, "asymmetry": 0.98}}, "mean_isomer_shift_mm_per_s": 1.8}, "structure": {"cell": {"a": 4.665, "c": 10.514}, "sites": [["La", "2g", 0, 0.5, 0.2441], ["Pd", "1a", 0, 0, 0], ["Pd", "1b", 0.5, 0.5, 0], ["Pd", "2g", 0, 0.5, 0.6265], ["Sn", "1c", 0.5, 0.5, 0.5], ["Sn", "2g", 0, 0.5, 0.876], ["Sb", "1d", 0, 0, 0.5]], "relaxed_in": "r²SCAN", "starting_structure": "a calculated one from the Alexandria database"}, "ground_state": {"method": "r²SCAN", "program": "dft", "energy_above_hull_meV_per_atom": 46, "magnetic_order": "none"}, "notes_on_the_results": {"notes": ["At Sn2 the asymmetry is so near 1 that the quadrupole splitting and Vzz have no sign.", "By Löwdin's projections, Sn1's valence shell holds 1.46 s and 2.76 p electrons, of which the p orbital along the axis of Vzz holds 1.09 electrons, and the two across it 0.83 each on average; Sn2's valence shell holds 1.38 s and 2.93 p electrons, of which the p orbital along the axis of Vzz holds 0.96 electrons, and the two across it 0.99 each on average. These counts move charge from anions to cations, so they compare only between sites with like neighbours, and to about 0.03 electron. In our tests such counts followed large changes of a gradient, but not always those of about 10%. In a few test crystals an s electron was worth about +3.6 mm/s of shift, and a p electron −0.4."]}, "run_times": {"this_property": ["r²SCAN single point with electric field gradients (10 atoms, 1,690 k-points): 31 s on 16 vCPUs (AMD EPYC).", "r²SCAN single point with electric field gradients (10 atoms, 784 k-points): 65 s on 4 vCPUs (AMD EPYC).", "r²SCAN single point (10 atoms, 384 k-points): 43 s on 4 vCPUs (AMD EPYC).", "Together these used 15 vCPU-minutes."]}}